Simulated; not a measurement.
{"formula": "Ag2IrBr4F2", "space_group": "C2/m", "property": "relaxed structure and formation energy", "method": {"name": "r²SCAN+rVV10", "program": "Our DFT code, and our DFT code for spin–orbit coupling, in r²SCAN's locally collinear form", "known_error": "On layered crystals in our tests, it missed measured formation enthalpies by 0.08 eV per atom and volumes by 1.9% on average. Its competing phases and elements may have used any of our builds. Put on one zero, their energies agreed within 0.13 meV per atom in nine of ten, but about one magnetic run in fifty ended in another state."}, "notes": ["A learned potential took the relaxation's first steps, and DFT finished it. No distortion of lower symmetry was looked for, except any that an order of spins or orbitals brings, so the crystal may be unstable against one.", "The values with spin–orbit coupling rest on a further run, with no atom moved and the spins started along c. All the others leave it out. In our tests on six compounds, our DFT code and VASP differed by 0.01 eV per atom on average in the coupling's effect on the formation energy.", "The hull is built from a list of measured and predicted phases of these elements, in the same method. Most of those were relaxed by a learned potential and then loosely by DFT, which in a few left the potential's cell as it was.", "In our tests the cohesive energies of 22 transition metals missed by 0.4 eV per atom on average, and a compound carries its elements' errors in proportion.", "The states at the Fermi level are averaged over about 0.1 eV.", "The formation energy is relative to fcc Ag, fcc Ir, solid Br₂ and F₂ molecules.", "Our list of phases has no other structure of this formula, so none was compared.", "Without a U, r²SCAN+rVV10 can turn an insulating oxide or halide with moments into a metal.", "The magnetic orders were compared without spin–orbit coupling, which is strong on Ir, and can change which is lowest.", "r²SCAN+rVV10 can give a metal moments that are too large, or that the real one lacks, and can choose the wrong order."], "caution": "Some of these results are doubtful; see the notes after them.", "values": {"formation_energy_eV_per_atom": -0.678, "energy_above_hull_meV_per_atom": 88, "cohesive_energy_eV_per_atom": 3.08, "band_gap_eV": 0.0, "states_at_fermi_level_per_eV_per_atom": 0.23, "unenhanced_sommerfeld_coefficient_mJ_per_K2_per_mol_of_atoms": 0.55, "density_g_per_cm3": 6.46, "volume_Å3_per_atom": 21.85, "magnetic_order": "ferromagnetic", "kind_of_order_is_decided_in_this_method": false, "net_moment_μB_per_formula_unit": 1.0, "formation_energy_with_spin_orbit_eV_per_atom": -0.689, "band_gap_with_spin_orbit_eV": 0.0, "states_at_fermi_level_with_spin_orbit_per_eV_per_atom": 0.13, "dimensions_of_bonding": 2, "is_polar": false, "nearest_neighbours_Å": {"Ir–F": 1.94, "Ir–Br": 2.46, "Ag–F": 2.64}, "neighbours": {"Ag": "1 F at 2.64 Å, 6 Br (2 at 2.78, 2 at 3.02 and 2 at 3.33 Å) and 1 Ag at 2.96 Å", "Ir": "2 F at 1.94 Å (180° apart) and 4 Br at 2.46 Å [IrF₂Br₄ octahedron]", "Br": "1 Ir at 2.46 Å and 3 Ag (1 at 2.78, 1 at 3.02 and 1 at 3.33 Å)", "F": "1 Ir at 1.94 Å and 1 Ag at 2.64 Å (Ir–F–Ag 98°)"}, "shortest_distances_of_other_pairs_Å": {"Ag–Ir": 3.5}, "lowest_mixture_of_other_formulas": [{"formula": "Ag3IrBr2F6", "space_group": "C2/m", "share_of_atoms": 0.444, "formation_energy_eV_per_atom": -1.234, "structure_is_from": "Alexandria"}, {"formula": "IrBr3", "space_group": "C2/m", "share_of_atoms": 0.296, "formation_energy_eV_per_atom": -0.386, "structure_is_from": "the Materials Project"}, {"formula": "Ag3Br4", "space_group": "C2/m", "share_of_atoms": 0.259, "formation_energy_eV_per_atom": -0.397, "structure_is_by_analogy": true}], "energy_above_that_mixture_meV_per_atom": 88}, "structure": {"cell": {"a": 9.688, "b": 7.507, "c": 5.413, "beta": 92.67}, "sites": [["Ag", "4i", 0.36, 0, 0.0981], ["Ir", "2a", 0, 0, 0], ["Br", "8j", 0.1224, 0.2291, 0.2486], ["F", "4i", 0.1484, 0, 0.7713]], "relaxed_in": "r²SCAN+rVV10", "before_relaxation": {"source": "a calculated one from the Alexandria database", "space_group": "C2/m", "cell": {"a": 11.711, "b": 7.473, "c": 5.81, "beta": 93.07}, "sites": [["Ag", "4i", 0.2929, 0, 0.0373], ["Ir", "2a", 0, 0, 0], ["Br", "8j", 0.1189, 0.2292, 0.2125], ["F", "4i", 0.1129, 0, 0.7583]]}}, "notes_on_the_results": {"notes": ["The crystal's relaxation moved far from the starting structure.", "Through its 6 Br and 1 F, Ag shares faces with 1 Ag and 1 Ir, edges with 2 Ag and 2 Ir, and corners with 4 Ag. Through its 4 Br and 2 F, Ir shares faces with 2 Ag, and edges with 4 Ag.", "The strongest bonds, judged by their lengths, form layers, and the shortest contact between those is Br–F at 3.31 Å.", "The magnetic order is undecided, since the lowest states are too close to rank with confidence.", "It has no gap, as the valence and conduction bands overlap, by at least 0.45 eV.", "With spin–orbit coupling it has no gap, as the valence and conduction bands, of both spins together, overlap by at least 0.14 eV. Without it there is none, as they overlap by at least 0.45 eV. The two overlaps come from different k-points, so a change in them needn't all be the coupling's.", "Spin–orbit coupling takes its largest spin moment from 0.39 to 0.09 μB.", "The spins' common axis was held where it started, and another may be lower in energy.", "With spin–orbit coupling, Ir's spin density can point many ways within each atom, and r²SCAN has no unique form for that. The run with it takes the locally collinear form, which follows the spin's direction at each point. The gap and Ir's spin can depend strongly on that choice, and on the code. The projected form, which is our DFT code's default and takes only the spin along one axis, tends to give narrower gaps, and the multicollinear form wider ones. None is known to be the most accurate. We haven't tested this form's energies or densities of states against another code."]}, "run_times": {"relaxation_and_ground_state": ["The learned potential PET-MAD, first guess at the structure, which DFT may not use (9 atoms): 12 s on 4 vCPUs (AMD EPYC).", "Our DFT code, r²SCAN+rVV10 single point, 10 runs (9 atoms): from 11 s (90 k-points, spin-polarised, light settings) to 71 s (72 k-points, spin-polarised, light settings) on 4 vCPUs (Intel Xeon), summing to 4.4 min.", "Our DFT code, r²SCAN+rVV10 single point, 10 runs (spin-polarised, light settings): from 8 s (18 atoms, 45 k-points) to 52 s (36 atoms, 24 k-points) on 16 vCPUs (Intel Xeon), summing to 2.6 min.", "Our DFT code, r²SCAN+rVV10 relaxation, 5 runs (spin-polarised): from 32 s (9 atoms, 192 k-points, 6 steps) to 2.6 min (18 atoms, 240 k-points, 5 steps) on 16 vCPUs (Intel Xeon), summing to 6.1 min.", "Our DFT code, r²SCAN+rVV10 single point with band energies, 5 runs (9 atoms, 480 k-points, spin-polarised): from 22 s (bands at 40 k-points) to 39 s (bands at 348 k-points) on 16 vCPUs (Intel Xeon), summing to 2.3 min.", "Our DFT code, r²SCAN+rVV10 single point with band energies (9 atoms, 90 k-points, bands at 18 k-points, with the density of states on a finer mesh, spin-polarised): 3.0 min on 4 vCPUs (Intel Xeon).", "Our DFT code, r²SCAN+rVV10+SOC single point with band energies (9 atoms, 90 k-points, bands at 18 k-points, with a search for the band edges over many further k-points, with the density of states on a finer mesh): 12 min on 4 vCPUs (Intel Xeon).", "Together these used 4.3 vCPU-hours."]}}